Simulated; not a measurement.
{"formula": "AuVSe2", "space_group": "P6_3/mmc", "property": "refractive index and optical absorption", "method": {"name": "r²SCAN by independent particles, moved to HSE06's gap, without excitons, local fields, phonons or spin–orbit coupling", "program": "dft", "known_error": "We have no test on magnets, and in our tests on 54 other crystals with direct gaps over 1.2 eV, it missed the refractive index measured below the gap by 3% on average."}, "notes": ["Spin–orbit coupling, which is left out, may change the gap and this spectrum.", "HSE06 can open a false gap in a magnetic chalcogenide, pnictide or intermetallic compound of V, Cr, Fe, Co or Ni that is really a metal, or make a real gap far too wide: in one of our tests three times the measured one.", "The onsets share the error of HSE06's gap. In our tests on 44 magnetic insulators of 3d metals, HSE06 missed the measured gap, mostly an edge of absorption, by 0.7 eV on average, and was usually too wide.", "The remaining notes are on the crystal's structure and ground state.", "r²SCAN can choose the wrong magnetic order, or give one to a crystal that really has none."], "caution": "Some of these results are doubtful; see the notes after them.", "values": {"refractive_index_at_long_wavelengths": 3.5, "electronic_permittivity": 12.2, "refractive_index_at_589_nm": 2.95, "refractive_index_at_589_nm_by_polarisation": {"across c": 2.67, "along c": 3.6}, "birefringence_at_long_wavelengths": 0.229, "birefringence_at_589_nm": 1.158, "abbe_number": null, "onset_of_direct_absorption_at_1_per_μm_eV": 1.55, "onset_above_band_gap_eV": 0.18, "onset_of_direct_absorption_at_10_per_μm_eV": 1.65, "direct_absorption_at_589_nm_per_μm": 22, "efficiency_of_an_ideal_solar_cell_0.5_μm_thick_by_direct_absorption_percent": 26.9}, "structure": {"cell": {"a": 3.502, "c": 15.716}, "sites": [["Au", "2a", 0, 0, 0], ["V", "2c", "1/3", "2/3", 0.25], ["Se", "4e", 0, 0, 0.1545]], "relaxed_in": "r²SCAN", "starting_structure": "a calculated one from the Alexandria database"}, "ground_state": {"method": "r²SCAN", "program": "dft", "energy_above_hull_meV_per_atom": 69, "magnetic_order": "antiferromagnetic"}, "notes_on_the_results": {"notes": ["Every transition is moved up by 1.09 eV, which makes the least direct gap 1.55 eV, as in HSE06. The band gap in HSE06 is 1.37 eV, and without phonons nothing is absorbed between the two.", "The transition across r²SCAN's least direct gap is weak: its Kane energy 2|p|²/m is 0.10 eV, as a mean over polarisations (0.14 across c and 0.00 along c). That is summed over the 2 transitions within about 0.03 eV of the lowest. The first transition at that point whose mean Kane energy is 1 eV or more lies 2.40 eV higher. But absorption is strong just above that gap, so the transition across the least direct gap doesn't describe the edge.", "The polarisations' onsets lie close together: their spread, from where one reaches 1 per μm to where all do, is 0.04 eV.", "Up to 9 eV, the mean ε₂, smoothed by 0.1 eV, has peaks of 14 at 1.9 eV and 16 at 4.3 eV.", "Light of 589 nm lies above the direct gap, so the index there is the real part of a complex one, which we haven't tested and which can change fast with the wavelength. The mean index doesn't rise from 656 nm to 486, where it is 4.05 and 3.67, so it has no Abbe number.", "Sunlight (AM1.5G) offers 33.9 mA/cm² above the band gap of 1.37 eV, of which a film 500 nm thick on a mirror, with no reflection at its front, absorbs 27.3 by direct transitions. With only the radiative loss of a perfect absorber with that gap, a film's efficiency would be 26.9%. That is as uncertain as the absorption near the edge.", "The shift exceeds the gap that it corrects, so the strength of the absorption near the edge is uncertain. Where that absorption is strong, the index is uncertain too, even at long wavelengths. In a magnet one shift for all transitions is crude, and those within an ion's own shell, which colour many such crystals, are missing. Its magnetic order, with its orbitals, has less symmetry than the given structure, and so adds to any difference between polarisations. Domains, or warmth, would average that part out. If p, d or f levels of Au form a band edge, spin–orbit coupling mixes them, which can brighten a weak or forbidden transition, though not one that parity forbids.", "The order of its spins splits polarisations that the given structure makes alike, so the spread of the onsets is unsure, and the birefringence may owe something to that order.", "The remaining notes are on the crystal's structure and ground state.", "A non-collinear magnetic order, of which none was calculated, is likely to be lower.", "In its magnetic order, a distortion shifts atoms by up to 0.05 Å, which is averaged out in the structure that is given.", "Without a U, the gap in r²SCAN of a compound with moments on an open d shell can be several times too narrow."]}, "run_times": {"this_property": ["HSE06 single point with band energies (32 atoms, 12 k-points, bands at 10 k-points, spin-polarised): 3.3 min on 32 vCPUs (AMD EPYC).", "r²SCAN single point with independent-particle optics (32 atoms, 144 k-points, 423 bands, k·p interpolation between the k-points, spin-polarised): 6.0 min on 16 vCPUs (AMD EPYC).", "r²SCAN single point with independent-particle optics (32 atoms, 144 k-points, 1 k-point for the optics, 79 empty bands, spin-polarised): 2.9 min on 16 vCPUs (AMD EPYC).", "Together these used 4.1 vCPU-hours."]}}